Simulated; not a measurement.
{"formula": "CaAcAgTe3", "space_group": "P2_1/m", "property": "point defect", "of": {"defect": "Ac on Ca's site"}, "method": {"name": "DD-RSH-CAM supercell at one k-point, with the atoms held where r²SCAN+rVV10 left them after a search in PBEsol, and corrected for its size", "program": "VASP 6.6.1, with our DFT code for the band gap and the permittivities, and pydefect 0.10.1 for the correction", "known_error": "This sort of defect wasn't checked systematically, but donors' levels deeper than 0.1 eV were 0.4 eV from measured ones on average, and anion vacancies' 0.2 eV."}, "notes": ["Charges from +1 to −1 were calculated, in a supercell of 48 atoms whose images lie 11.8 Å apart. There, at one mean-value k-point, away from Γ, VASP relaxed ten defect structures with PBEsol, and then, with r²SCAN+rVV10, the best at each charge that the defect held. A relaxation stops, often at its first step in the second functional, once it is predicted to gain under 4 meV more in the first or 8 meV in the second, and that gain is counted. One that runs out of steps may have up to 50 meV left. The size correction (after Kumagai and Oba) uses a static permittivity of 12.0 to 15.8 by axis.", "Only the nearest neighbours are listed, so longer bonds may be left out.", "A shallow level's depth isn't the hybrid's own, since the model takes its mass and permittivity from the study in r²SCAN.", "The remaining notes are on the crystal's structure and ground state.", "r²SCAN+rVV10 puts Cu's and Ag's filled d levels too high, so such a compound's gap is typically 0.6 to 1.1 eV too narrow, and can close.", "With spin–orbit coupling a gap in r²SCAN+rVV10 is usually too narrow, so it needn't be nearer the real one than the gap without."], "caution": "Some of these results are doubtful; see the notes after them.", "values": {"host_band_gap_eV": 1.69, "stable_charges": [1, 0], "transition_levels": [{"charges": "+1/0", "above_valence_band_eV": 1.67, "below_conduction_band_eV": 0.03, "kind": "shallow donor"}]}, "structure": {"cell": {"a": 9.079, "b": 4.47, "c": 9.881, "beta": 103.24}, "sites": [["Ag", "2e", 0.0786, 0.25, 0.0779], ["Ca", "2e", 0.6677, 0.25, 0.6609], ["Ac", "2e", 0.1873, 0.25, 0.7414], ["Te", "2e", 0.093, 0.25, 0.3696], ["Te", "2e", 0.5739, 0.25, 0.3353], ["Te", "2e", 0.7505, 0.25, 0.9899]], "relaxed_in": "r²SCAN+rVV10", "starting_structure": "a calculated one from the Alexandria database"}, "ground_state": {"method": "r²SCAN+rVV10", "program": "our DFT code", "energy_above_hull_meV_per_atom": 21, "magnetic_order": "none"}, "notes_on_the_results": {"notes": ["VASP then ran DD-RSH-CAM on two of the defect's structures and on the perfect cell, with the atoms held. Those are the states that were stable in r²SCAN or might become so, and the hybrid hasn't tested any other charge. The valence-band top is the perfect cell's highest level, moved by r²SCAN's step from its k-point to the true top, and the gap of 1.7 eV is DD-RSH-CAM's by our DFT code. These values leave out spin–orbit coupling, which narrows the ground state's gap by 0.21 eV. DD-RSH-CAM's share of exact exchange falls from 100% at short range to 13% at long range, which is the inverse of the crystal's electronic permittivity, and is half way between at 0.4 Å.", "As the Fermi level rises through the gap, the defect's charge goes from +1 to 0. (+1/0) is shallow: no deeper state of its electron was found, and a hydrogen-like model with a calculated band mass of 0.4 free-electron masses binds it by roughly 0.028 eV. No negative state was found to be stable in the gap.", "Counting from the valence-band top, the study from r²SCAN+rVV10's energies, in HSE06's gap of 1.5 eV, has (+1/0) shallow, about 0.028 eV from the conduction-band bottom by a hydrogen-like model.", "At a charge of +1, it has 6 Te at 3.20 to 3.27 Å and 2 Ag at 3.77 Å, where Ca had 6 Te at 3.13 to 3.18 Å and 2 Ag at 3.77 Å.", "In DD-RSH-CAM some of the charge is in a band at a charge of 0, so that state is left out.", "At a charge of −1 the extra electrons spread widely from each of the search's usual starting structures that settled in PBEsol, whose conduction band lies too low. So four distorted starting structures were relaxed again at a k-point where that band lies 0.47 eV higher. None gave a settled structure with those electrons localised in the gap. A DX centre isn't ruled out.", "These further numbers aren't settled. A state at a charge of 0 isn't counted, since some of the charge is in a band. If it is counted, then by DD-RSH-CAM's own states, at +1 and 0, (+1/0) lies 0.04 eV below the conduction-band bottom. The energy of so spread an electron depends on the cell. At its one k-point, the perfect crystal's lowest empty level lies 0.44 eV above the conduction-band bottom, and the electron gains up to 0.21 eV by exchange with itself."]}, "run_times": {"this_property": ["Our DFT code, r²SCAN DFPT permittivity and Born charges with their ground state (12 atoms, 72 k-points, 192-point k-mesh for the field's response in a reduced basis): 9.5 min on 16 vCPUs (Intel Xeon).", "Our DFT code, RPA@r²SCAN dielectric matrix at one q-point with its ground state (12 atoms, 2 k-points, 1,628 empty bands, 150 eV screening cutoff): 90 s on 16 vCPUs (Intel Xeon).", "Our DFT code, DD-RSH-CAM single point (12 atoms, 30 k-points): 4.3 min on 16 vCPUs (Intel Xeon).", "Our DFT code, DD-RSH-CAM's screened stand-in single point with band energies (12 atoms, 30 k-points, bands at 3 k-points): 3.8 min on 32 vCPUs (Intel Xeon).", "Our DFT code, r²SCAN single point, 2 runs (12 atoms): 26 s (30 k-points) and 66 s (100 k-points) on 4 vCPUs (Intel Xeon).", "Our DFT code, r²SCAN single point with band energies (12 atoms, 30 k-points, bands at 68 k-points): 12 s on 16 vCPUs (AMD EPYC).", "Our DFT code, r²SCAN single point with band energies, 3 runs (12 atoms): from 30 s (30 k-points, bands at 20 k-points) to 34 s (48 k-points, bands at 4 k-points) on 4 vCPUs (Intel Xeon), summing to 98 s.", "Our DFT code, HSE06 single point with band energies (12 atoms, 30 k-points, bands at 3 k-points): 2.8 min on 32 vCPUs (Intel Xeon).", "Our DFT code, r²SCAN DFPT Γ-point phonons, permittivity and Born charges with their ground state (12 atoms, 72 k-points, 192-point k-mesh for the field's response in a reduced basis): 14 min on 16 vCPUs (AMD EPYC).", "pydefect, finite-size charge corrections, 10 runs: 2 to 3 s each on 4 vCPUs (Intel Xeon), summing to 25 s.", "Its runs, timed or not, include those on the perfect crystal, and the semilocal search for the defect's structures."]}}